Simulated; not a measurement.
{"material": "amorphous SiO₂/largely crystalline HfO₂ with an oxide layer of 75% Lu and 25% La", "family": "dipole layers between amorphous silica and largely crystalline hafnia", "design": {"dopant": "La", "codopant": "Lu", "share": 75}, "added_cations_1e14_per_cm2": {"La": 1.81, "Lu": 5.44}, "method": "Learned potentials made this structure. NEP89 quenched the two films, and PET-MAD relaxed them, and then, with every mass set to 25 u, melted the middle of the stack at 5000 K, held it at 3200 K for 4.5 ps, cooled it to 1400 K in 9 ps and then to 100 K, and relaxed it. r²SCAN at 500 eV (PAW, Γ point, dipole correction) then relaxed it for up to 12 steps, towards 0.12 eV/Å. Atoms tagged 0 stayed where the potentials put them, and those tagged 2 moved as one body. The undoped stacks' and crystalline oxides' values were calculated beforehand in the DFT code, with the same PAW files. A threshold shift is the vacuum step of a blank, which is the same stack with a layer of HfO₂, less this stack's.", "check_against_measurements": "This method missed its check: for six elements, differences between mean shifts were 0.32 V off, where 0.25 was allowed and predicting no change gives 0.44. That supports a large change's direction, and not its size. The other quantities are unchecked. No measured shift was compared for Lu.", "limits": "There is no silicon channel, gate metal or fixed charge, and the layer was put at the interface by hand. The potentials have no explicit long-range electrostatics. PET-MAD's energies favour large dipoles more than r²SCAN's do, so it probably exaggerates differences between layers. The slab's free faces can set its gap. The melt's height is fixed by an assumed volume for each oxide, which the added thickness mostly repeats.", "note": "This is one small glass. Its step scatters from glass to glass by 0.6 to 1.2 V, depending on the layer, so only the mean of many is a prediction. A state's shares are as the DFT code divides it among the atoms, and another division would give other shares.", "zero_of_the_shifts": "The blank only adds HfO₂ to HfO₂, which should shift nothing, yet its vacuum step lies 0.26 ± 0.05 V from that of the stack with no layer, for an unknown cause. So the zero of these shifts is unsure by about that much, and those from the blank were mostly more negative than the measured ones.", "threshold_shift_of_all_cells_V": {"mean": -0.294, "standard_error": 0.073, "cells": 128, "mean_from_the_stack_with_no_layer": -0.029}, "r2SCAN": {"vacuum_step_hafnia_less_silica_eV": -1.352, "slab_gap_eV": 4.317, "highest_filled_state_shares": {"O": 0.92, "Si": 0.01, "Hf": 0.01, "Lu": 0.04, "La": 0.02}, "lowest_empty_state_shares": {"O": 0.4, "Si": 0.0, "Hf": 0.6, "Lu": 0.0, "La": 0.0}, "threshold_shift_V": 0.336, "largest_force_left_eV_per_angstrom": 0.103, "dopants": {"La": {"effective_coordination_number": 6.57, "oxygen_bond_angstrom": 2.428, "share_of_its_oxygens_on_Si": 0.71, "share_of_its_oxygens_on_Hf": 0.36}, "Lu": {"effective_coordination_number": 5.26, "oxygen_bond_angstrom": 2.212, "share_of_its_oxygens_on_Si": 0.6, "share_of_its_oxygens_on_Hf": 0.4}}, "Si_O_Si_bridges": 38, "oxygens_on_one_Si": 20, "O_O_bonds": 0}, "structure_from_the_learned_potentials": {"cell_angstrom": [10.5, 10.5, 29.0], "elements": "O Si O O O Si Si Si Si O O Si O O O O Si O O O O O O Si O Si O O O O O Si O O O O Si O O Si O O Si O Si Si O O O Si Si Si Si O Si Si O Si O O O Si Si O O O O O O O O O O Hf O O O Hf Hf Hf O O O Hf O O O O Hf Hf Hf Hf O Hf Hf O O O O O Hf Hf O O O Hf Hf Hf O O O O O O O Hf O O O O O O O Hf O O Hf Hf Hf O O Hf O O O O Hf O O O O O O Hf Lu O Lu Lu O O La Lu O O Lu O O La O O O Lu O O", "tags": "10011101111111000001100011010111011110101011100001010001110100000111000122221112212121111111212211222121222122221112111221121212211122112211221211111111111111111111", "positions_angstrom": [[4.249, 4.082, 14.683], [4.524, 10.298, 5.803], [1.972, 4.996, 6.349], [3.002, 0.107, 9.441], [8.164, 7.362, 16.082], [10.354, 1.208, 12.258], [3.104, 3.962, 6.919], [7.195, 4.558, 16.476], [5.06, 9.734, 11.376], [9.918, 7.093, 10.676], [2.06, 7.45, 13.416], [9.055, 8.335, 15.155], [0.921, 0.304, 11.393], [7.47, 2.474, 9.954], [4.598, 0.019, 7.441], [3.506, 0.895, 5.14], [0.924, 6.164, 6.814], [7.426, 4.479, 6.196], [9.435, 8.549, 8.513], [8.753, 4.603, 16.154], [5.714, 9.001, 12.628], [1.912, 10.171, 6.745], [0.801, 6.593, 8.383], [9.848, 1.529, 6.147], [0.154, 6.934, 18.064], [2.574, 7.959, 14.864], [3.828, 8.836, 5.579], [8.662, 1.054, 12.043], [4.62, 3.964, 6.252], [10.213, 7.304, 14.63], [3.138, 6.221, 10.548], [0.114, 7.727, 9.396], [3.237, 8.404, 8.098], [5.42, 5.924, 12.629], [8.009, 5.834, 13.043], [9.428, 9.511, 16.176], [2.106, 9.966, 10.655], [7.57, 10.186, 7.396], [6.475, 3.617, 13.174], [2.565, 8.672, 6.623], [8.483, 0.104, 9.743], [9.697, 3.078, 6.554], [6.761, 5.051, 12.369], [3.432, 9.793, 11.687], [1.16, 3.9, 11.425], [2.15, 1.126, 6.023], [9.974, 0.565, 7.46], [9.91, 5.659, 6.43], [6.497, 2.114, 6.783], [2.673, 4.876, 9.84], [7.138, 0.727, 6.213], [7.666, 1.079, 10.718], [8.919, 4.444, 6.902], [8.658, 4.427, 8.521], [4.135, 9.626, 8.726], [7.349, 4.022, 9.43], [5.227, 9.203, 9.834], [5.562, 3.142, 14.458], [6.092, 4.233, 8.398], [1.291, 8.725, 9.994], [2.488, 2.455, 6.919], [8.942, 10.105, 8.278], [6.124, 3.7, 6.855], [1.508, 7.546, 6.14], [8.492, 1.073, 5.368], [7.096, 4.846, 10.786], [6.209, 0.554, 11.36], [6.002, 5.611, 16.161], [3.309, 4.565, 8.384], [6.03, 0.002, 5.267], [0.724, 1.404, 5.29], [1.054, 4.478, 9.897], [3.748, 2.798, 22.042], [5.498, 3.915, 22.323], [0.251, 5.325, 21.842], [5.491, 5.286, 23.792], [1.955, 4.661, 16.433], [5.609, 2.74, 18.632], [7.226, 5.666, 19.788], [7.25, 1.332, 23.433], [7.248, 0.075, 21.851], [0.086, 1.771, 17.895], [1.997, 0.036, 23.805], [3.833, 5.332, 16.304], [7.245, 8.049, 22.034], [7.183, 4.264, 18.14], [2.036, 4.183, 20.042], [6.479, 3.186, 15.862], [5.47, 8.119, 18.651], [3.797, 0.261, 19.662], [0.201, 5.644, 19.743], [1.879, 3.015, 17.959], [3.736, 5.326, 21.842], [9.03, 2.9, 18.6], [9.001, 3.914, 22.326], [8.994, 5.288, 23.793], [3.917, 6.944, 14.98], [5.481, 4.163, 20.162], [9.003, 0.036, 23.803], [5.498, 0.036, 23.806], [5.495, 9.166, 22.333], [3.722, 5.435, 19.72], [3.745, 0.074, 21.849], [7.359, 1.759, 18.256], [0.25, 2.799, 22.044], [3.741, 6.577, 23.427], [1.998, 3.916, 22.33], [0.369, 0.319, 19.674], [0.25, 0.076, 21.845], [0.244, 8.05, 22.037], [5.502, 2.479, 23.853], [1.99, 7.729, 23.857], [8.931, 4.175, 20.176], [2.062, 9.47, 20.175], [0.118, 4.286, 18.197], [3.749, 1.329, 23.433], [4.516, 1.248, 17.908], [9.043, 9.503, 20.071], [5.375, 6.702, 20.114], [2.001, 2.478, 23.86], [5.496, 7.726, 23.855], [2.426, 1.822, 16.471], [0.046, 1.028, 13.809], [7.243, 6.579, 23.422], [3.945, 4.013, 18.042], [7.241, 5.325, 21.838], [1.987, 8.108, 18.317], [8.996, 9.167, 22.329], [0.25, 1.327, 23.433], [0.978, 5.0, 12.604], [5.422, 9.409, 20.221], [7.337, 0.287, 19.755], [7.252, 2.8, 22.039], [8.991, 7.728, 23.854], [2.777, 9.568, 15.073], [9.142, 1.492, 20.005], [1.994, 9.167, 22.33], [3.743, 8.049, 22.043], [8.97, 6.688, 19.94], [6.993, 9.506, 18.261], [1.995, 5.287, 23.804], [8.999, 2.479, 23.86], [2.142, 1.487, 19.443], [0.244, 6.58, 23.427], [3.259, 5.832, 12.604], [3.897, 6.674, 17.965], [8.808, 8.254, 18.165], [6.826, 0.019, 13.699], [3.735, 9.295, 18.101], [0.605, 9.58, 18.119], [6.282, 7.383, 14.489], [4.284, 0.363, 15.961], [1.819, 7.518, 16.264], [0.15, 2.694, 11.667], [9.996, 6.549, 12.633], [2.844, 3.81, 11.27], [5.274, 1.549, 14.337], [0.749, 0.377, 15.849], [8.25, 8.884, 13.853], [5.536, 1.457, 20.154], [7.048, 6.961, 18.286], [0.096, 5.783, 16.293], [2.023, 6.724, 19.804], [5.859, 9.589, 15.318]]}, "structure_after_r2SCAN": {"cell_angstrom": [10.5, 10.5, 29.0], "elements": "O Si O O O Si Si Si Si O O Si O O O O Si O O O O O O Si O Si O O O O O Si O O O O Si O O Si O O Si O Si Si O O O Si Si Si Si O Si Si O Si O O O Si Si O O O O O O O O O O Hf O O O Hf Hf Hf O O O Hf O O O O Hf Hf Hf Hf O Hf Hf O O O O O Hf Hf O O O Hf Hf Hf O O O O O O O Hf O O O O O O O Hf O O Hf Hf Hf O O Hf O O O O Hf O O O O O O Hf Lu O Lu Lu O O La Lu O O Lu O O La O O O Lu O O", "tags": "10011101111111000001100011010111011110101011100001010001110100000111000122221112212121111111212211222121222122221112111221121212211122112211221211111111111111111111", "positions_angstrom": [[4.548, 4.021, 14.592], [4.524, 10.298, 5.803], [1.972, 4.996, 6.349], [3.006, 0.106, 9.444], [8.364, 7.389, 15.945], [10.387, 1.208, 12.244], [3.104, 3.962, 6.919], [7.554, 4.539, 16.321], [5.122, 9.722, 11.352], [9.956, 7.073, 10.662], [2.305, 7.409, 13.324], [9.306, 8.323, 15.042], [0.963, 0.267, 11.438], [7.468, 2.469, 9.918], [4.598, 0.019, 7.441], [3.506, 0.895, 5.14], [0.924, 6.164, 6.814], [7.426, 4.479, 6.196], [9.435, 8.549, 8.513], [9.102, 4.62, 15.964], [5.842, 8.973, 12.558], [1.912, 10.171, 6.745], [0.801, 6.593, 8.383], [9.848, 1.529, 6.147], [0.522, 6.891, 17.941], [2.861, 7.922, 14.748], [3.828, 8.836, 5.579], [8.698, 1.073, 12.012], [4.62, 3.964, 6.252], [10.471, 7.282, 14.565], [3.256, 6.185, 10.563], [0.122, 7.733, 9.385], [3.237, 8.404, 8.098], [5.588, 5.852, 12.586], [8.164, 5.786, 13.008], [9.742, 9.466, 16.075], [2.14, 9.945, 10.668], [7.57, 10.186, 7.396], [6.704, 3.528, 13.048], [2.565, 8.672, 6.623], [8.514, 0.108, 9.743], [9.697, 3.078, 6.554], [6.927, 4.997, 12.318], [3.493, 9.775, 11.674], [1.248, 3.866, 11.433], [2.15, 1.126, 6.023], [9.974, 0.565, 7.46], [9.91, 5.659, 6.43], [6.497, 2.114, 6.783], [2.728, 4.87, 9.851], [7.138, 0.727, 6.213], [7.688, 1.091, 10.692], [8.919, 4.444, 6.902], [8.658, 4.427, 8.521], [4.135, 9.626, 8.726], [7.361, 4.012, 9.402], [5.251, 9.199, 9.806], [5.85, 3.076, 14.375], [6.092, 4.233, 8.398], [1.305, 8.724, 9.99], [2.488, 2.455, 6.919], [8.942, 10.105, 8.278], [6.124, 3.7, 6.855], [1.508, 7.546, 6.14], [8.492, 1.073, 5.368], [7.213, 4.87, 10.736], [6.243, 0.558, 11.322], [6.326, 5.567, 16.04], [3.309, 4.565, 8.384], [6.03, 0.002, 5.267], [0.724, 1.404, 5.29], [1.102, 4.528, 9.944], [4.143, 2.75, 21.888], [5.893, 3.866, 22.17], [0.646, 5.276, 21.688], [5.887, 5.237, 23.638], [2.324, 4.614, 16.299], [5.997, 2.707, 18.494], [7.61, 5.622, 19.645], [7.646, 1.283, 23.279], [7.644, 0.027, 21.697], [0.475, 1.721, 17.763], [2.392, -0.013, 23.651], [4.191, 5.294, 16.189], [7.641, 8.0, 21.88], [7.576, 4.233, 17.978], [2.418, 4.137, 19.897], [6.833, 3.157, 15.727], [5.847, 8.076, 18.502], [4.186, 0.226, 19.52], [0.579, 5.593, 19.594], [2.262, 2.961, 17.816], [4.132, 5.277, 21.688], [9.416, 2.854, 18.458], [9.397, 3.865, 22.172], [9.39, 5.24, 23.64], [4.196, 6.9, 14.858], [5.879, 4.121, 20.015], [9.399, -0.012, 23.649], [5.894, -0.012, 23.652], [5.891, 9.118, 22.18], [4.1, 5.4, 19.578], [4.14, 0.026, 21.696], [7.742, 1.727, 18.119], [0.646, 2.75, 21.89], [4.137, 6.528, 23.273], [2.394, 3.868, 22.176], [0.76, 0.276, 19.525], [0.645, 0.028, 21.692], [0.64, 8.002, 21.883], [5.897, 2.43, 23.699], [2.386, 7.68, 23.703], [9.319, 4.122, 20.027], [2.458, 9.414, 20.018], [0.487, 4.239, 18.034], [4.145, 1.281, 23.279], [4.858, 1.256, 17.794], [9.437, 9.461, 19.916], [5.747, 6.661, 19.964], [2.396, 2.43, 23.706], [5.891, 7.678, 23.701], [2.769, 1.762, 16.329], [0.041, 1.071, 13.804], [7.638, 6.531, 23.268], [4.322, 3.987, 17.908], [7.636, 5.276, 21.684], [2.358, 8.066, 18.184], [9.392, 9.118, 22.176], [0.646, 1.279, 23.28], [1.112, 4.929, 12.65], [5.79, 9.358, 20.069], [7.728, 0.257, 19.606], [7.648, 2.751, 21.885], [9.387, 7.68, 23.7], [3.056, 9.527, 14.946], [9.536, 1.452, 19.861], [2.389, 9.118, 22.176], [4.139, 8.001, 21.889], [9.353, 6.635, 19.819], [7.366, 9.479, 18.132], [2.39, 5.238, 23.65], [9.395, 2.431, 23.706], [2.525, 1.441, 19.316], [0.64, 6.532, 23.273], [3.441, 5.729, 12.602], [4.254, 6.664, 17.832], [9.18, 8.216, 18.031], [7.048, -0.02, 13.593], [4.112, 9.283, 17.921], [0.991, 9.549, 17.964], [6.546, 7.353, 14.352], [4.568, 0.261, 15.918], [2.133, 7.476, 16.148], [0.217, 2.669, 11.622], [10.139, 6.504, 12.6], [2.921, 3.752, 11.222], [5.539, 1.491, 14.294], [1.035, 0.358, 15.714], [8.527, 8.865, 13.717], [5.929, 1.417, 20.012], [7.433, 6.925, 18.171], [0.488, 5.738, 16.159], [2.4, 6.674, 19.663], [6.152, 9.531, 15.236]]}, "run_times": ["melt and quench of 2 cells with the learned potential PET-MAD, 64 runs (164 atoms): 2,063 to 4,478 s each on 4 vCPUs (AMD EPYC, Intel Xeon).", "r²SCAN relaxation, 128 runs (164 atoms): 134 to 1,118 s each on 16 vCPUs (AMD EPYC, Intel Xeon).", "HSE06 single point, 4 runs (164 atoms): 460 to 933 s each on 16 vCPUs (AMD EPYC, Intel Xeon)."]}